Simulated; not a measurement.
{"formula": "BaZnTeO5", "space_group": "C2/c", "property": "electronic permittivity and Born charges", "method": {"name": "HSE06 perturbation theory, with the ions held, on the structure from r²SCAN", "program": "dft", "known_error": "In our tests of HSE06 on 19 crystals without moments, the electronic permittivity was typically 2% from the measured one, and at worst 35% too low."}, "notes": ["The indices and the reflectance, at normal incidence, hold well below the gap and above the vibrations, and the polarisability is by Clausius and Mossotti's relation. A single permittivity is a mean over directions, and the single index and the reflectance follow from the mean electronic permittivity. The principal indices are listed lowest first, and the birefringence is their spread.", "Tensors have x along a and y in the plane of a and b, and a Born tensor is that of the atom at its site's listed position, with a row for each direction of the field. An element's sites are numbered in the structure's order.", "The values leave out spin–orbit coupling.", "The remaining notes are on the crystal's structure and ground state.", "The gap of an oxide of Zn, Cd, In or tetravalent Sn in r²SCAN is often half the real one."], "caution": "Some of these results are doubtful; see the notes after them.", "values": {"electronic_permittivity": 3.54, "refractive_index": 1.88, "principal_refractive_indices": [1.84, 1.894, 1.909], "birefringence": 0.069, "reflectance_below_the_gap": 0.094, "electronic_polarisability_Å3_per_formula_unit": 12.6, "electronic_permittivity_tensor": [[3.48, 0, 0.12], [0, 3.59, 0], [0.12, 0, 3.55]], "born_charges_e": [{"site": "Ba", "mean": 2.71, "tensor": [[2.74, 0, 0.41], [0, 2.93, 0], [0.43, 0, 2.46]]}, {"site": "Zn", "mean": 2.31, "tensor": [[2.16, 0, 0.35], [0, 2.6, 0], [0, 0, 2.17]]}, {"site": "Te", "mean": 5.34, "tensor": [[5.14, -0.1, -0.52], [0.15, 4.78, -0.01], [-0.02, 0.57, 6.09]]}, {"site": "O1", "mean": -2.23, "tensor": [[-1.53, 0, 0.96], [0, -1.69, 0], [0.9, 0, -3.48]]}, {"site": "O2", "mean": -2.03, "tensor": [[-1.79, 0.05, -0.01], [-0.01, -2.4, -0.32], [-0.05, -0.34, -1.9]]}, {"site": "O3", "mean": -2.03, "tensor": [[-2.46, -0.36, -0.59], [-0.41, -1.91, -0.16], [-0.61, -0.19, -1.72]]}]}, "structure": {"cell": {"a": 6.968, "b": 9.608, "c": 7.46, "beta": 112.56}, "sites": [["Ba", "4e", 0, 0.337, 0.25], ["Zn", "4e", 0, 0.6939, 0.25], ["Te", "4a", 0, 0, 0], ["O", "4e", 0, 0.0599, 0.25], ["O", "8f", 0.0904, 0.1853, 0.587], ["O", "8f", 0.2153, 0.4384, 0.9203]], "relaxed_in": "r²SCAN", "starting_structure": "a calculated one from the Alexandria database"}, "ground_state": {"method": "r²SCAN", "program": "dft", "energy_above_hull_meV_per_atom": 26, "magnetic_order": "none"}, "notes_on_the_results": {"notes": ["The structure's stability wasn't tested in HSE06. In r²SCAN a vibration at Γ is imaginary, at 33i cm⁻¹."]}, "run_times": {"this_property": ["HSE06 single point (16 atoms, 3×3×3 k-mesh): 14 s on 16 vCPUs (AMD EPYC).", "HSE06 DFPT permittivity and Born charges with their ground state (16 atoms, 3×3×3 k-mesh, further k-points of its own for the field's response): 2.4 min on 16 vCPUs (Intel Xeon).", "Together these used 42 vCPU-minutes."]}}